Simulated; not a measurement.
{"formula": "Ca5Ga3", "space_group": "I4/mcm", "property": "Raman spectrum", "method": {"name": "harmonic modes at Γ, from force constants by displacements in r²SCAN", "program": "The DFT code, with our own scripts for the modes and their symmetries", "known_error": "In our tests on 8 metals, half of 23 measured Raman lines were met within 2.1%, but three were 13 to 15% off."}, "notes": ["The lines' areas aren't calculated.", "Scattering by magnons is left out.", "The k-points can move a metal's low modes far: in our tests a denser mesh raised one by half in one metal, and made a large imaginary one real in another."], "caution": "Some of these results are doubtful; see the notes after them.", "values": {"lines_allowed_by_symmetry": 13, "strongest_line_cm-1": null, "strongest_line_percent_of_area": null, "strongest_line_efficiency_1e-9_per_cm_per_sr": null, "total_efficiency_1e-9_per_cm_per_sr": null, "lines": [{"frequency_cm-1": 88, "symmetry": "B1g", "kinetic_energy_and_motion": "Ga 88%"}, {"frequency_cm-1": 91, "symmetry": "Eg", "kinetic_energy_and_motion": "Ga 84%, Ca 16%"}, {"frequency_cm-1": 104, "symmetry": "Eg", "kinetic_energy_and_motion": "Ga 92%"}, {"frequency_cm-1": 120, "symmetry": "Eg", "kinetic_energy_and_motion": "Ca 86%"}, {"frequency_cm-1": 124, "symmetry": "A1g", "kinetic_energy_and_motion": "Ca 95%"}, {"frequency_cm-1": 130, "symmetry": "B1g", "kinetic_energy_and_motion": "Ca 88%"}, {"frequency_cm-1": 137, "symmetry": "B2g", "kinetic_energy_and_motion": "Ca 99%"}, {"frequency_cm-1": 147, "symmetry": "Eg", "kinetic_energy_and_motion": "Ca 90%"}, {"frequency_cm-1": 168, "symmetry": "B2g", "kinetic_energy_and_motion": "Ca 73%, Ga 27%"}, {"frequency_cm-1": 180, "symmetry": "Eg", "kinetic_energy_and_motion": "Ca 100%"}, {"frequency_cm-1": 186, "symmetry": "A1g", "kinetic_energy_and_motion": "Ca 87%"}, {"frequency_cm-1": 221, "symmetry": "B2g", "kinetic_energy_and_motion": "Ga 72%, Ca 28%"}, {"frequency_cm-1": 225, "symmetry": "A1g", "kinetic_energy_and_motion": "Ga 82%, Ca 18%"}], "optical_modes_by_where_symmetry_allows_them": {"Raman": "3A1g + 2B1g + 3B2g + 5Eg", "infrared": "4A2u + 7Eu", "neither Raman nor infrared": "2A1u + 3A2g + 3B1u + B2u"}}, "structure": {"cell": {"a": 7.914, "c": 14.886}, "sites": [["Ca", "4c", 0, 0, 0], ["Ca", "16l", 0.1789, 0.6789, 0.1436], ["Ga", "4a", 0, 0, 0.25], ["Ga", "8h", 0.391, 0.891, 0]], "relaxed_in": "r²SCAN", "starting_structure": "a calculated one from the Materials Project"}, "ground_state": {"method": "r²SCAN", "program": "dft", "energy_above_hull_meV_per_atom": 6, "magnetic_order": "ferromagnetic", "kind_of_order_is_decided_in_this_method": false}, "notes_on_the_results": {"notes": ["The run for the vibrations, on its own k-mesh and smearing, lost the crystal's weak moments. The largest, on Ga, went from 0.076 to 0.000 μB. So these frequencies aren't those of the crystal's own magnetic state, which may have others.", "In r²SCAN the crystal has no gap, so any laser would be in resonance.", "A separate calculation of its harmonic spectrum, by frozen waves, found no imaginary mode at its own wavevectors.", "The remaining notes are on the crystal's structure and ground state.", "The magnetic order is undecided, since the lowest states are too close to rank with confidence. DFT often gives a metal weak moments that the real one lacks, so this one's may not be real."]}, "run_times": {"this_property": ["r²SCAN finite-difference Γ-point phonons with their ground state (16 atoms, 200 k-points, spin-polarised): 15 min on 16 vCPUs (AMD EPYC)."]}}